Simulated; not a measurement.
{"formula": "Y3RhPt2Ga2Sn", "space_group": "Amm2", "property": "optical response and colour of a metal", "method": {"name": "r²SCAN", "program": "dft", "known_error": "In our tests on 21 metals, its reflectance near 633 nm missed the measured one by 4 percentage points in the median, but by 19 to 28 in copper, TiN and AuAl₂, and in an earlier test by 38 in VN."}, "notes": ["The spectrum is that of independent particles, without local fields or spin–orbit coupling. The free electrons' damping isn't calculated, but taken as 0.1 eV. The transitions between bands are smeared by 0.1 eV, and their lifetimes, which would smooth peaks and dips, are left out.", "A reflectance is a flat surface's at normal incidence, and the colour is that of its mirror reflection in daylight. They and ε are means over polarisations. The film is free-standing and has that mean ε, and the sunlight is AM1.5G. The sphere is far smaller than the wavelength, and a value for a range is a mean over photon energy. The dip is the lowest clear local minimum from 390 to 750 nm, and its place is only rough.", "The lowest plasmon is taken as the first energy at which ε₁ rises through zero with an ε₂ under 2, or under 5 if that zero is sharp. The strongest peak of energy loss can lie far higher. Over 8 eV ε₁ often grazes zero, so the plasmon can be many eV wide, and another zero could have counted. Its energy hasn't been tested against measurement."], "values": {"unscreened_plasma_energy_of_free_electrons_eV": 3.77, "least_unscreened_plasma_energy_over_polarisations_eV": 3.01, "polarisation_of_plasmon_and_onset": "along a", "lowest_plasmon_eV": 14.67, "interband_onset_eV": null, "reflectance_percent": {"450 nm": 48, "550 nm": 49, "633 nm": 45, "650 nm": 44}, "permittivity_at_633_nm": {"ε1": 8.9, "ε2": 16}, "dip_in_reflectance": {"wavelength_nm": 710, "reflectance_percent": 40}, "interband_ε2": {"0.5 eV": 39, "0.75 eV": 29, "1 eV": 23, "1.25 eV": 18, "1.5 eV": 16, "2 eV": 16, "3 eV": 15, "5 eV": 8.6}, "colour_CIELAB": {"L*": 75, "a*": -2, "b*": 0, "C*": 2}, "sunlight_absorbed_by_an_opaque_piece_percent": 48, "daylight_through_a_10_nm_film_percent": 25, "width_of_hyperbolic_range_eV": 0.0, "absorption_of_a_small_sphere_in_water_um2_per_um3": {"400 to 700 nm": 13, "700 to 1350 nm": 7.5}, "mean_interband_ε2_from_800_to_2500_nm": 23}, "structure": {"cell": {"a": 3.757, "b": 12.857, "c": 7.469}, "sites": [["Y", "2a", 0, 0, 0], ["Y", "4d", 0, 0.2078, 0.4006], ["Rh", "2a", 0, 0, 0.6178], ["Pt", "4e", 0.5, 0.1682, 0.1022], ["Ga", "4e", 0.5, 0.1277, 0.7293], ["Sn", "2b", 0.5, 0, 0.3544]], "relaxed_in": "r²SCAN", "starting_structure": "a calculated one from the Open Quantum Materials Database"}, "ground_state": {"method": "r²SCAN", "program": "dft", "energy_above_hull_meV_per_atom": 22, "magnetic_order": "none"}, "notes_on_the_results": {"notes": ["The free electrons' plasma energy is 3.77 eV (4.9 along a, 3.0 along b and 3.2 along c). The plasmon is given for light polarised along a, where the crystal conducts best. That polarisation's ε₁ first rises through zero at 1.49 eV, but with an ε₂ of 12 that is too damped to count as a plasmon. The lowest zero that is sharp, or has little loss, is the plasmon at 14.67 eV.", "Up to 8 eV, the mean ε₂ of the transitions between bands has a local peak of 19 at 2.2 eV. For light polarised along a, the ε₂ of the transitions between bands is already over 1 at 0.3 eV, the lowest energy that is looked at, so no onset is given. A clear window, in which it stays under 1 just above the plasmon, is looked for only where the plasmon lies under 5 eV.", "Between 0.5 and 5 eV, a small sphere of it in water absorbs with its most prominent peak at 1.60 eV, where its cross-section for each volume is 11 μm² per μm³ and ε is 0.83 + 14i for the polarisation that absorbs most. By 5 eV that cross-section has risen further, to 61. The sphere's plasmon needs ε₁ near −3.5 and a small ε₂.", "From 1.08 eV to 1.57 eV, ε₁ is negative for one polarisation and positive for another, and that is the widest of several such stretches. But to count as hyperbolic it has to be larger in size than ε₂ in both, and no such range is 0.05 eV wide. Within that stretch it comes nearest at 1.27 eV, where ε is −4.5 + 15i along a, 5.9 + 19i along b and 1.2 + 23i along c."]}, "run_times": {"this_property": ["r²SCAN single point with independent-particle optics (9 atoms, 360 k-points, 90-point k-mesh for the optics, 149 bands, k·p interpolation between the k-points): 89 s on 4 vCPUs (AMD EPYC)."]}}